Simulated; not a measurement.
{"series": "Al in place of B at the dislocations of BAs", "what_changes": "the dislocation", "about": "These values are gathered from the members' own records, and the series may have further members that aren't given here. A pair of members is compared in the methods that have both. The methods disagree on it if two put it in opposite orders, each by more than any stated margin, and it's otherwise too close to tell if one is within that margin. Signs are counted likewise. A percentage is null where the mean size is within the margin. Agreement between methods doesn't show that they're right.", "quantities": [{"quantity": "the binding energy at the best place found, with the Fermi level at mid-gap unless a note says otherwise, in eV (positive for attraction)", "methods_and_checks": ["Plane-wave PAW DFT, on periodic arrays of dislocations 1 to 4 nm apart. r²SCAN relaxed the structures, and the other methods are single points. This kind of calculation missed its small check against measurements. In Si, r²SCAN binds neutral O 44% and neutral B 90% more strongly than measured, and neutral Au 53% more weakly, though measurements average over sites. A weaker check of sites, mostly against images of nitride alloys, passed with 9 of 10: in eight cases in GaN, AlN and diamond (four from one experiment) r²SCAN puts the solute on the observed side of the core, as its size alone would, and in GaN it picks the dislocation that gathers more Al, but not the one that gathers more Mg. Binding energies in other hosts, and the charge levels, are unchecked."], "members": [{"member": "90° Shockley partial (As core; double period)", "note": "Its Fermi level is 15% of the way up the gap.", "r²SCAN": 1.34, "HSE06": 1.37, "dielectric-dependent r²SCAN hybrid": 1.37}, {"member": "90° Shockley partial (B core; double period)", "note": "In r²SCAN the clean cell would itself take up charge at that Fermi level, so the neutral line isn't the true reference there.", "r²SCAN": 1.08, "HSE06": 1.11, "dielectric-dependent r²SCAN hybrid": 1.11}, {"member": "30° Shockley partial (As core)", "note": "In r²SCAN the clean cell would itself take up charge at that Fermi level, so the neutral line isn't the true reference there.", "r²SCAN": 0.91, "HSE06": 0.93, "dielectric-dependent r²SCAN hybrid": 0.92}, {"member": "30° Shockley partial (B core)", "note": "In r²SCAN the clean cell would itself take up charge at that Fermi level, so the neutral line isn't the true reference there.", "r²SCAN": 0.83, "HSE06": 0.85, "dielectric-dependent r²SCAN hybrid": 0.85}], "agreement": {"margin": 0.03, "all methods": {"on_each_member's_sign": {"agree": 4, "disagree": 0}, "on_each_pair's_order": {"agree": 6, "disagree": 0}}, "HSE06 against r²SCAN": {"on_each_member's_sign": {"agree": 4, "disagree": 0}, "on_each_pair's_order": {"agree": 6, "disagree": 0}, "mean_difference": 0.025, "mean_absolute_difference_as_percent_of_the_mean_size": 2.4, "mean_absolute_difference_in_changes_between_members_as_percent_of_their_mean_size": 2.4}, "dielectric-dependent r²SCAN hybrid against r²SCAN": {"on_each_member's_sign": {"agree": 4, "disagree": 0}, "on_each_pair's_order": {"agree": 6, "disagree": 0}, "mean_difference": 0.0225, "mean_absolute_difference_as_percent_of_the_mean_size": 2.2, "mean_absolute_difference_in_changes_between_members_as_percent_of_their_mean_size": 4.1}}}]}